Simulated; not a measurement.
{"material": "amorphous Ge₄₉Sb₁₉Te₃₂", "nominal_atomic_percent": {"Ge": 49.0, "Sb": 19.0, "Te": 32.0}, "how_its_cells_were_made": "A learned potential (a NEP) cooled 6 melts of about 100 atoms (starting temperature 1200 K) at 0.7 K/ps, under 0.3 GPa, and another, PET-MAD, annealed them. VASP, in r²SCAN+rVV10 without spin, then relaxed each glass's atoms and volume at 0 K. The melts were cooled under a load, which was chosen to bring six trial glasses near their measured densities. So fast a quench leaves more disorder than a real glass has, and the composition may really crystallise or unmix.", "cells": 6, "density": {"method": "The volume that VASP's r²SCAN+rVV10 gave after the learned potential's quench.", "known_error": "It was about 4% under the measured density in 32 chalcogenide glasses and films.", "g_per_cm3": 5.63}, "thermal_conductivity": {"method": "Calculated by the harmonic theory of Allen and Feldman, in r²SCAN+rVV10 without spin, by our plane-wave PAW DFT code. That relaxed each cell's atoms again at its volume, to 0.003 eV/Å, and found its force constants by perturbation theory, at 300 eV and Γ. They were interpolated to 4×4×4 wavevectors. The long-ranged forces of the Born charges are left out in every cell, where the filled and empty levels at that k-point, which may be a defect's, lie within 0.5 eV, and the levels there are smeared by 0.05 eV. A mode's diffusivity sums its couplings to the others by the heat flux, and we gave that sum's delta function a Gaussian's standard deviation of 0.35 to 0.4 meV, which is four spacings of the lower half of the modes. The modes have Bose–Einstein statistics, and the structure is frozen at every temperature. Anharmonicity, the long free paths of sound waves, any electrons' heat and a film's interfaces are left out.", "known_error": "It usually reads low, and it failed its check on changes. For about 35 chalcogenide glasses and films at room temperature, it gave a median of about 0.75 of the measured value, and 0.6 to 1.15 for eight in ten. Most bulk selenides read about 0.7, as did Ge₂Sb₂Te₅, the best-measured film, while one laboratory's films and two Te-rich glasses mostly read high. It followed the changes among bulk Ge–Ga–Se glasses, but among like tellurides it did worse than assuming none. Other temperatures are unchecked, and many such glasses soften or crystallise below 600 K.", "numerical_tests": "In tests on about ten chalcogenide cells, another k-point moved the value at 300 K by up to 4%, and the recommended 500 eV by about 1% at most. Leaving out the Born charges' forces lowered it by 2 to 6%. VASP's force constants, with our own sum, gave 7% more in one cell. Twice the atoms moved GeSe₂'s by −1 ± 3%.", "at_300_k_w_per_m_k": 0.181, "its_standard_error_over_the_cells": 0.005, "by_cell_at_300_k_w_per_m_k": {"1": 0.176, "2": 0.165, "3": 0.174, "4": 0.186, "5": 0.191, "6": 0.196}, "thermal_diffusivity_at_300_k_mm2_per_s": 0.134, "by_temperature_w_per_m_k": {"100 K": 0.166, "150 K": 0.175, "200 K": 0.179, "250 K": 0.18, "300 K": 0.181, "400 K": 0.182, "500 K": 0.183, "600 K": 0.183}}, "minimum_thermal_conductivity": {"method": "Cahill and Pohl's formula, for comparison, with the speeds of sound from Voigt's averages of VASP's r²SCAN+rVV10 elastic constants. For those a learned potential proposed how the ions follow a strain.", "known_error": "It reads high. For about 35 chalcogenides, the value at 300 K was a median 1.3 times the measured one, and 1.1 to 2.1 for eight in ten. Such cells' Young's moduli average about 14% under the measured ones, so the speeds are probably a little low.", "longitudinal_and_transverse_speeds_km_per_s": [2.93, 1.64], "at_300_k_w_per_m_k": 0.35, "at_high_temperature_w_per_m_k": 0.36}, "thermodynamics": {"method": "Our harmonic sums over the same r²SCAN+rVV10 modes of our DFT code, at constant volume.", "known_error": "They weren't checked against measurements. They leave out anharmonicity, expansion, the glass transition and the configurational entropy.", "heat_capacity_j_per_g_k": {"100 K": 0.187, "150 K": 0.216, "200 K": 0.23, "250 K": 0.237, "300 K": 0.241, "400 K": 0.245, "500 K": 0.247, "600 K": 0.248}, "vibrational_entropy_at_300_k_j_per_k_and_mole_of_atoms": 43.0, "zero_point_energy_mev_per_atom": 23.5}, "vibrations": {"method": "Our sums over the same harmonic r²SCAN+rVV10 modes and Allen–Feldman diffusivities of our DFT code, with the cells pooled. A participation ratio is 1 where all atoms share a mode's energy equally.", "known_error": "They weren't checked against measurements. In four cells of various glasses, VASP's wavenumbers agreed within about 5 cm⁻¹ (root mean square). So small a cell describes the lowest band poorly, and overstates a localised mode's participation ratio.", "columns": ["per cent of the modes", "their mean diffusivity in mm²/s", "per cent of the conductivity at 300 K", "their mean participation ratio at Γ"], "by_wavenumber_per_cm": {"0 to 20": [1.2, 0.855, 8.2, 0.23], "20 to 40": [7.7, 0.337, 20.1, 0.39], "40 to 60": [13.5, 0.245, 25.7, 0.45], "60 to 80": [15.0, 0.187, 21.6, 0.49], "80 to 100": [9.7, 0.125, 9.2, 0.41], "100 to 120": [5.4, 0.082, 3.3, 0.25], "120 to 140": [5.6, 0.067, 2.8, 0.25], "140 to 160": [7.0, 0.052, 2.7, 0.22], "160 to 180": [7.3, 0.039, 2.1, 0.21], "180 to 200": [6.9, 0.031, 1.6, 0.18], "200 to 220": [7.0, 0.026, 1.3, 0.14], "220 to 240": [5.8, 0.017, 0.7, 0.11], "240 to 260": [4.6, 0.015, 0.5, 0.1], "260 to 280": [2.7, 0.008, 0.1, 0.07], "280 to 300": [0.5, 0.001, 0.0, 0.03]}}, "run_times": ["r²SCAN+rVV10 relaxation, perturbation theory and Allen–Feldman sums in our DFT code, 6 runs (96 to 104 atoms): 608 to 1,095 s each on 16 vCPUs (AMD EPYC)."]}